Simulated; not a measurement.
{"material": "amorphous Sb₅₁Ge₁₂Se₃₇", "family": "selector and phase-change alloys", "design": {"base": "Sb", "second": "Se", "second_percent": 37, "third": "Ge", "third_percent": 12, "fourth": null, "fourth_percent": 0}, "nominal_atomic_percent": {"Ge": 12.0, "Sb": 51.0, "Se": 37.0}, "method": "One cell of this glass, which learned potentials quenched from the melt and DFT then relaxed. One cell's values scatter about the glass's. The melts were cooled under a load, which was chosen to bring six trial glasses near their measured densities. So fast a quench leaves more disorder than a real glass has, and the composition may really crystallise or unmix. VASP then calculated the cells in r²SCAN+rVV10 at one k-point, without spin. A cell counts as relaxed if no force is over 0.15 eV/Å. A learned potential proposes how the ions follow a strain or a field, and directions in which it slides are pinned. That can leave one cell's modulus a fifth too high. The moduli are Voigt's averages, an upper bound. Neighbours are counted within 0.4 Å of the sum of their covalent radii but not across four-membered rings, and their means are over the atoms. The mean bond length averages each kind of bond's median. The formation energy is from the elements' crystals and molecules, whose runs had their own cutoff and k-meshes, with no correction. The electrons' responses are plain r²SCAN's. The spectrum is of independent electrons on a finer mesh, with the empty bands raised by HSE06's shift. Tauc's line is fitted where α is 100,000 to 400,000 per cm. The index is at 1550 nm, from that spectrum alone. The index leaves out the defects' absorption, below the Tauc gap or under 0.25 eV in r²SCAN. A nearly gapless cell's index can be a fifth from the others'.", "check_against_measurements": {"summary": "Against measurements on chalcogenide films and glasses, this method's mean error, and its root-mean-square error in a change, were: density 3% low and 4% (32 cases, and 1 with no value); Young's modulus 14% low and 20% (32 cases); index 7% high and 11% (18 cases); dielectric constant κ 4% high and 24% (8 cases, and 2 with no value); Tauc gap 22% low and 29% (27 cases). Over amorphous materials of all sorts, they were 1% high and 2% for 50 bond lengths, and 1% high and 13% for 53 coordination numbers. Between like materials the Tauc gap did no better than predicting no change. There were too few cases to judge dielectric constant κ. No formation energy or thermal conductivity was compared.", "properties": {"density": {"bar": "met", "least_change_taken_as_resolved": "10%"}, "Young's modulus": {"bar": "missed, with an error in a change of 20%, against a bar of 13% and 44% for predicting no change", "least_change_taken_as_resolved": "22%"}, "refractive index": {"bar": "missed, with an error in a change of 11%, against a bar of 3.5% and 22% for predicting no change", "least_change_taken_as_resolved": "13%"}, "mean bond length": {"bar": "missed, with an error in a change of 2.7% among films, against a bar of 2% and 22% for predicting no change", "least_change_taken_as_resolved": "4%"}, "mean coordination number": {"bar": "missed, with an error in a change of 13% (15% among films), against a bar of 10% and 69% for predicting no change", "least_change_taken_as_resolved": "17%"}}, "failed": {"Tauc gap, between like materials": "an error in a change of 29%, against a bar of 9% and 24% for predicting no change"}}, "atoms_in_the_cell": {"Ge": 12, "Sb": 52, "Se": 38}, "density_g_per_cm3": 5.417, "youngs_modulus_gpa": 25.888, "mean_coordination": 2.843, "mean_bond_length_angstrom": 2.695, "formation_energy_ev_per_atom": -0.053, "bulk_modulus_gpa": 18.473, "shear_modulus_gpa": 10.221, "failures": [], "structure_from_the_learned_potential": {"cubic_cell_side_angstrom": 14.423, "positions_angstrom": {"Ge": [[9.875, 7.751, 10.698], [2.712, 9.383, 8.385], [1.141, 9.147, 13.583], [7.237, 13.642, 2.988], [8.965, 3.923, 9.776], [7.904, 9.629, 5.967], [11.685, 8.704, 3.981], [10.934, 8.126, 7.225], [8.061, 6.174, 13.199], [11.988, 5.125, 8.31], [5.239, 13.653, 11.699], [9.235, 13.049, 6.184]], "Sb": [[5.268, 8.707, 8.549], [4.374, 7.003, 13.54], [3.185, 5.844, 9.98], [0.552, 13.519, 3.015], [6.398, 0.668, 6.183], [4.235, 9.798, 4.585], [3.956, 2.01, 7.357], [8.302, 3.359, 2.489], [12.085, 4.835, 4.314], [5.802, 11.003, 6.859], [0.795, 4.171, 2.451], [4.068, 13.23, 1.222], [12.752, 12.522, 13.755], [13.163, 14.197, 11.38], [11.325, 3.392, 0.233], [2.281, 1.445, 11.16], [7.459, 11.385, 12.754], [1.682, 9.784, 5.897], [10.241, 9.144, 14.401], [10.319, 5.404, 2.098], [2.235, 5.362, 12.649], [5.814, 4.252, 7.57], [3.018, 5.867, 3.573], [7.403, 7.094, 5.132], [11.12, 14.024, 2.499], [3.901, 3.069, 12.969], [10.174, 5.677, 6.366], [7.342, 13.199, 8.086], [4.257, 8.04, 2.06], [14.319, 4.263, 7.266], [13.487, 1.368, 5.491], [4.717, 7.349, 6.044], [0.934, 10.675, 2.548], [12.747, 13.1, 4.756], [1.98, 3.458, 9.095], [0.807, 12.443, 6.875], [9.074, 0.652, 4.336], [7.453, 11.067, 2.316], [1.03, 7.558, 9.288], [11.465, 0.726, 8.485], [13.12, 7.26, 0.957], [5.668, 3.891, 10.798], [6.302, 6.672, 11.278], [0.189, 0.668, 0.54], [6.642, 5.092, 0.833], [7.116, 7.58, 2.277], [2.17, 11.43, 9.985], [12.714, 1.962, 2.291], [4.603, 3.507, 3.233], [9.049, 14.254, 10.897], [11.636, 10.252, 12.041], [2.427, 2.609, 4.949]], "Se": [[5.556, 11.485, 10.828], [11.307, 3.636, 10.059], [5.422, 11.111, 0.488], [12.022, 7.414, 9.332], [6.498, 4.07, 4.954], [1.259, 7.874, 1.162], [7.807, 8.634, 13.599], [13.643, 8.257, 12.558], [3.17, 9.104, 12.393], [0.827, 6.619, 6.861], [11.125, 2.182, 6.274], [5.039, 0.852, 10.06], [9.124, 9.456, 8.035], [9.427, 11.667, 10.84], [11.265, 12.755, 7.468], [8.465, 6.193, 9.246], [5.554, 13.163, 4.622], [9.444, 11.595, 0.67], [5.963, 0.543, 1.408], [12.768, 10.3, 2.387], [0.889, 11.428, 14.333], [2.144, 2.322, 1.148], [13.915, 4.869, 0.231], [14.193, 1.994, 12.289], [2.376, 14.386, 4.652], [10.404, 6.256, 12.663], [14.151, 11.309, 9.017], [10.939, 0.295, 12.731], [8.069, 2.791, 7.848], [2.932, 13.175, 8.183], [14.035, 0.842, 8.102], [13.558, 6.932, 3.688], [9.143, 1.818, 0.596], [9.341, 11.117, 4.691], [7.301, 14.14, 12.948], [3.346, 13.703, 13.174], [8.028, 3.11, 11.783], [12.536, 9.477, 6.144]]}}, "structure_relaxed_by_dft": {"cubic_cell_side_angstrom": 14.625, "positions_angstrom": {"Ge": [[9.989, 7.839, 10.885], [2.871, 9.489, 8.431], [1.049, 9.113, 13.66], [7.341, 14.023, 2.979], [9.125, 4.082, 10.035], [8.048, 9.912, 5.976], [11.702, 8.673, 3.998], [11.061, 8.221, 7.284], [8.071, 6.255, 13.355], [12.112, 5.237, 8.496], [5.259, 13.846, 11.915], [9.428, 13.296, 6.193]], "Sb": [[5.485, 8.933, 8.586], [4.235, 6.973, 13.726], [3.187, 5.761, 9.982], [1.047, 13.42, 3.078], [6.572, 0.738, 6.13], [4.379, 10.114, 4.519], [4.333, 1.876, 7.56], [8.396, 3.449, 2.534], [12.34, 4.83, 4.469], [5.913, 11.272, 6.933], [0.984, 4.077, 2.659], [4.164, 13.683, 1.247], [12.912, 12.567, 13.985], [13.231, 14.242, 11.57], [11.506, 3.239, 0.306], [2.119, 1.448, 11.268], [7.466, 11.541, 12.981], [1.884, 9.946, 5.944], [10.24, 9.269, 0.02], [10.595, 5.28, 2.19], [2.154, 5.339, 12.626], [6.055, 4.186, 7.911], [3.062, 6.116, 3.661], [7.632, 7.392, 5.054], [11.389, 13.945, 2.687], [3.768, 3.035, 13.117], [10.34, 5.722, 6.495], [7.479, 13.453, 8.06], [4.202, 8.31, 2.145], [14.407, 4.327, 7.468], [14.003, 1.428, 5.499], [4.939, 7.661, 6.026], [0.538, 10.674, 2.432], [13.313, 13.297, 4.787], [1.931, 3.383, 9.105], [1.134, 12.636, 6.867], [9.455, 0.726, 4.369], [7.389, 11.374, 2.33], [1.141, 7.633, 9.334], [11.653, 0.811, 8.438], [13.297, 7.098, 1.01], [5.723, 3.855, 11.067], [6.126, 6.683, 11.521], [0.266, 0.422, 0.844], [6.744, 5.261, 0.933], [7.089, 7.855, 2.241], [2.213, 11.525, 10.081], [12.864, 1.739, 2.381], [4.742, 3.76, 3.468], [9.136, 14.301, 11.058], [11.797, 10.32, 12.328], [2.811, 3.296, 5.593]], "Se": [[5.496, 11.671, 11.035], [11.475, 3.751, 10.26], [5.394, 11.453, 0.531], [12.173, 7.552, 9.397], [6.633, 4.323, 5.162], [1.236, 7.783, 0.989], [7.943, 8.782, 13.488], [13.716, 8.379, 12.582], [3.099, 9.101, 12.501], [0.831, 6.629, 6.961], [11.24, 2.16, 6.239], [5.185, 0.885, 10.323], [9.255, 9.587, 8.056], [9.42, 11.742, 11.046], [11.494, 13.028, 7.401], [8.574, 6.305, 9.415], [5.448, 13.668, 4.49], [9.395, 11.749, 0.608], [6.166, 0.692, 1.281], [12.604, 10.272, 2.248], [0.808, 11.387, 14.492], [2.199, 2.232, 1.233], [14.196, 4.703, 0.487], [14.315, 1.816, 12.401], [2.015, 0.852, 5.189], [10.434, 6.284, 12.836], [14.493, 11.508, 8.887], [11.033, 0.063, 12.954], [8.311, 2.848, 8.152], [3.119, 13.335, 8.425], [14.228, 0.913, 8.158], [13.682, 7.016, 3.714], [9.218, 1.899, 0.606], [9.475, 11.38, 4.678], [7.388, 14.304, 13.124], [3.339, 13.98, 13.397], [8.118, 3.24, 12.031], [12.627, 9.54, 6.106]]}}, "run_times": ["melt and quench on a learned NEP in LAMMPS, and an anneal on PET-MAD-S 1.6, 6 runs (98 to 102 atoms): 891 to 1,330 s each on 4 vCPUs (AMD EPYC).", "r²SCAN+rVV10 relaxation in VASP, 6 runs (98 to 102 atoms): 448 to 1,198 s each on 16 vCPUs (AMD EPYC, Intel Xeon).", "r²SCAN response to a field in VASP, 2 runs (98 to 102 atoms): 2,824 to 4,883 s each on 16 vCPUs (AMD EPYC).", "r²SCAN+rVV10 force constants in VASP (98 atoms): 508 s on 16 vCPUs (Intel Xeon).", "r²SCAN+rVV10 elastic constants in VASP, 6 runs (98 to 102 atoms): 955 to 1,389 s each on 16 vCPUs (AMD EPYC, Intel Xeon).", "HSE06 levels in VASP, 4 runs (98 to 102 atoms): 151 to 291 s each on 16 vCPUs (AMD EPYC, Intel Xeon).", "r²SCAN optical spectrum in VASP, 4 runs (98 to 102 atoms): 390 to 715 s each on 16 vCPUs (AMD EPYC, Intel Xeon).", "r²SCAN response to a field in VASP, with no result, 2 runs: 47 to 8,521 s each on 16 vCPUs (AMD EPYC, Intel Xeon)."]}